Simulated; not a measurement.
{"formula": "Sc2Se3", "space_group": "R-3", "property": "Bader charges", "method": {"name": "r²SCAN, with Bader's analysis of the density", "program": "our DFT code", "known_error": "In our tests on over 100 crystals, our DFT code's and VASP's mean charges of an element differed by 0.01 e in the median, and by about 0.3 e at most, in perchlorates, where our DFT code's match a calculation with all the electrons."}, "notes": ["A Bader charge is not an oxidation state: in a salt it's usually smaller, and in an alloy it also counts how the atoms share the space.", "Our own script averages the atoms' charges, and gives any maximum of the density on a bond between two like atoms of a non-metal or metalloid to those atoms.", "The remaining notes are on the crystal's structure and ground state.", "The gap in r²SCAN is typically 20 to 30% too narrow, by our tests."], "caution": "The crystal's structure or ground state is in some doubt; see the notes after the results.", "values": {"mean_charges_e": {"Sc": 1.81, "Se": -1.21}, "mean_basin_volumes_Å3": {"Sc": 10.8, "Se": 33.9}}, "structure": {"cell": {"a": 6.688, "c": 19.092}, "sites": [["Sc", "3a", 0, 0, 0], ["Sc", "3b", 0, 0, 0.5], ["Sc", "6c", 0, 0, 0.1778], ["Se", "18f", 0.0086, 0.3516, 0.7531]], "relaxed_in": "r²SCAN", "starting_structure": "a calculated one from the Open Quantum Materials Database"}, "ground_state": {"method": "r²SCAN", "program": "our DFT code", "energy_above_hull_meV_per_atom": 18, "magnetic_order": "none"}, "notes_on_the_results": {"notes": ["The remaining notes are on the crystal's structure and ground state.", "The crystal lies 18 meV per atom above another structure of this formula, one from the Materials Project in space group Fddd."]}, "run_times": {"this_property": ["Our DFT code, r²SCAN single point with Bader charges (10 atoms, 196 k-points): 22 s on 4 vCPUs (AMD EPYC)."]}}